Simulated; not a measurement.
{"formula": "Ca2ZnAl", "space_group": "Fm-3m", "property": "Bader charges", "method": {"name": "r²SCAN, with Bader's analysis of the density", "program": "our DFT code", "known_error": "In our tests on over 100 crystals, our DFT code's and VASP's mean charges of an element differed by 0.01 e in the median, and by about 0.3 e at most, in perchlorates, where our DFT code's match a calculation with all the electrons."}, "notes": ["A Bader charge is not an oxidation state: in a salt it's usually smaller, and in an alloy it also counts how the atoms share the space.", "Our own script averages the atoms' charges, and gives any maximum of the density on a bond between two like atoms of a non-metal or metalloid to those atoms.", "Electrons between the atoms, as in an electride, count as an atom's unless the density has a maximum there."], "structure": {"cell": {"a": 7.392}, "sites": [["Ca", "8c", 0.25, 0.25, 0.25], ["Zn", "4a", 0, 0, 0], ["Al", "4b", 0.5, 0.5, 0.5]], "relaxed_in": "r²SCAN", "starting_structure": "a calculated one from the Alexandria database"}, "values": {"mean_charges_e": {"Ca": 1.29, "Zn": -1.05, "Al": -1.52}, "mean_basin_volumes_Å3": {"Ca": 15.3, "Zn": 31.5, "Al": 38.8}}, "ground_state": {"method": "r²SCAN", "program": "our DFT code", "energy_above_hull_meV_per_atom": 64, "magnetic_order": "none"}, "notes_on_the_results": {"notes": ["The remaining notes are on the crystal's structure and ground state.", "Another structure of this formula, one from Alexandria in space group Amm2, lies 21 meV per atom below the crystal."]}, "run_times": {"this_property": ["Our DFT code, r²SCAN single point with Bader charges (4 atoms, 13×13×13 k-mesh): 11 s on 4 vCPUs (Intel Xeon)."]}}